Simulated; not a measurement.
{"formula": "LaAl2", "space_group": "Fd-3m", "property": "phonon-limited electrical resistivity", "method": {"name": "Harmonic phonons and their coupling to the electrons by linear response in r²SCAN, without spin–orbit coupling, and then the Boltzmann equation, whose result our own script scales to the converged plasma energy", "program": "our DFT code", "known_error": "In our tests it gave 0.35 to 1.6 times the measured resistivities of 37 compounds, and typically 0.85 times."}, "notes": ["The mesh of phonons stands for a supercell 14 Å wide. The electrons' smearing of 0.4 eV, with which the phonons were calculated, can hide a weak charge-density wave. For the sums over the Fermi surface, the phonons and their coupling were interpolated onto a much denser mesh.", "The wire is a square one along an edge of the cubic cell, whose walls scatter every electron diffusely. Wires in other directions may differ: in our two tests on cubic metals, they gave up to 7% more in NiAl, and about twice as much in ReO₃.", "In our tests on 20 superconductors, λ in r²SCAN was typically 1.5 times the value inferred from experiment."], "caution": "Some of these results are doubtful; see the notes after them.", "values": {"resistivity_300K_microohm_cm": 50, "resistivity_rise_300K_percent_per_K": 0.36, "resistivity_77K_microohm_cm": 8.0, "resistivity_of_8nm_wire_along_best_of_three_axes_300K_microohm_cm": 73, "current_weighted_mean_free_path_300K_nm": 4.1, "drude_lifetime_300K_fs": 6.9, "electronic_thermal_conductivity_by_wiedemann_franz_300K_W_per_m_K": 15, "plasma_energy_eV": 3.8, "root_mean_square_fermi_speed_1e6_m_per_s": 0.45, "states_of_both_spins_at_fermi_level_per_eV_per_atom": 0.6, "electron_phonon_coupling_lambda": 0.63, "transport_electron_phonon_coupling": 0.61, "phonon_energy_below_which_half_of_the_transport_coupling_lies_meV": 12, "phonon_energy_below_which_half_of_the_resistivity_at_77K_lies_meV": 12}, "structure": {"origin_choice": 2, "cell": {"a": 8.134}, "sites": [["La", "8a", 0.125, 0.125, 0.125], ["Al", "16d", 0.5, 0.5, 0.5]], "relaxed_in": "r²SCAN", "starting_structure": "a calculated one from the Materials Project"}, "ground_state": {"method": "r²SCAN", "program": "our DFT code", "energy_above_hull_meV_per_atom": 0, "magnetic_order": "none"}, "notes_on_the_results": {"notes": ["In μΩ cm, the resistivity is 1207 times the transport coupling, λ_tr, over the square of the plasma energy in eV, times 0.95 for how fully 300 K excites the phonons, and times 1.01 for the rest: the current favours the states that scatter least, and the bands change within kT of the Fermi level. The rise with temperature and the value at 77 K are by Ziman's formula, which at 77 K lay 10 to 80% above the full Boltzmann equation in our tests.", "The mean free path isn't scaled to the converged plasma energy, and its convergence with the mesh for the Fermi surface wasn't checked. With an eighth of the points on the mesh for the Fermi surface, the resistivity comes out within 1%, and the wire's differs by 5%. The full mesh's density of states is within 3% of the converged one. The phonons' own mesh wasn't refined. At q = (0.5, 0.5, 0.5) in the reciprocal axes of the cell that is given, where a distortion would double the primitive cell, the phonons are merely interpolated, so an instability there could be missed.", "The remaining notes are on the crystal's structure and ground state.", "Only estimates put some other structures of this formula higher, so one may still be lower. They rest partly on a stored DFT result in VASP's r²SCAN, shifted by a fit to the scale of our DFT code's r²SCAN, and partly on a structure that a learned potential relaxed, and DFT didn't."]}, "run_times": {"this_property": ["Our DFT code, r²SCAN single point, 2 runs (6 atoms): 3 s (4×4×4 k-mesh) and 10 s (9×9×9 k-mesh) on 4 vCPUs.", "Our DFT code, r²SCAN relaxation (6 atoms, 7×7×7 k-mesh, 2 steps): 6 s on 4 vCPUs (Intel Xeon 6975P-C).", "Our DFT code, r²SCAN DFPT electron–phonon coupling with its ground state, Boltzmann resistivity and Eliashberg equations (6 atoms, 432 k-points, 16-point q-mesh, 16,000-point fine k- and q-mesh): 39 min on 16 vCPUs (AMD EPYC).", "Together these used 10 vCPU-hours."]}}